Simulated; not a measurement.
{"formula": "Pd7P3", "space_group": "R-3", "property": "surface energy and work function", "of": {"face": "(1 0 -1 1)", "termination": "P, with 2 Pd at 0.37 Å beneath it as cut"}, "method": {"name": "r²SCAN on a slab", "program": "dft"}, "notes": ["The cut breaks 23.9 Pd–P (2.30 to 2.75 Å) and 17.9 Pd–Pd (2.78 to 2.99 Å) bonds per nm², for the two new faces together.", "The slab is bare and stoichiometric. A learned potential (PET-OMat) chose its cut and starting positions, from which r²SCAN relaxed it."], "caution": "Some of these results are doubtful; see the notes after them.", "structure": {"cell": {"a": 11.984, "c": 7.126}, "sites": [["Pd", "6c", 0, 0, 0.1989], ["Pd", "18f", 0.0307, 0.2364, 0.3818], ["Pd", "18f", 0.072, 0.5736, 0.6516], ["P", "18f", 0.0089, 0.1931, 0.7177]], "relaxed_in": "r²SCAN", "starting_structure": "a calculated one from the Materials Project", "slab": {"atoms": 40, "thickness_A": 11.7, "surface_cell": {"a": 7.32, "b": 7.32, "gamma": 110.0}}}, "values": {"surface_energy_J_per_m2": null, "work_function_eV": null}, "ground_state": {"method": "r²SCAN", "program": "dft", "energy_above_hull_meV_per_atom": 5, "magnetic_order": "none"}, "notes_on_the_results": {"notes": ["More than 3.5 Å below the face, neighbouring atoms move 0.8 Å against each other as the slab relaxes, so it may no longer be a piece of this crystal. So its figures are unreliable, and none is given as a value.", "The remaining notes are on the crystal's structure and ground state.", "The crystal's relaxation began in space group R3 with 20 atoms in the primitive cell, and ended within 0.03 Å of the higher symmetry of space group R-3."], "on_the_method": {"known_error": "None applies, since it gives no value."}}, "run_times": {"this_property": ["The learned potential PET-OMat, first guess at the structure, which DFT may not use (20 atoms): 8 s on 4 vCPUs (AMD EPYC).", "The learned potential PET-OMat, screening and relaxations of candidate slabs, 5 runs: from 93 s (at most 112 atoms, 1 face) to 5.4 min (at most 112 atoms, 14 faces) on 16 vCPUs (AMD EPYC), summing to 13 min.", "r²SCAN relaxation in a fixed cell, 6 runs (cell with vacuum): from 1.9 min (40 atoms, 30 k-points, 5 steps) to 9.3 min (100 atoms, 10 k-points, 9 steps) on 16 vCPUs (Intel Xeon), summing to 26 min.", "r²SCAN single point, 9 runs: from 78 s (40 atoms, 64 k-points, cell with vacuum) to 8.2 min (100 atoms, 24 k-points, cell with vacuum) on 16 vCPUs, summing to 33 min.", "Together these used 19 vCPU-hours.", "These runs were for 6 cuts of its faces together."]}}